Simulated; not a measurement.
{"material": "amorphous Zr₅₈Ti₃₀Si₁₂ oxide", "nominal_atomic_percent": {"O": 66.67, "Si": 4.0, "Ti": 10.0, "Zr": 19.33}, "how_its_cells_were_made": "The learned potential PET-MAD-S 1.6 cooled 6 melts of about 100 atoms (starting temperature 3400 to 4000 K) at 76 to 89 K/ps, with its pressure corrected to DFT's, to 45% of their starting temperature, and then to 300 K in a few ps. VASP, in r²SCAN+rVV10 without spin, then relaxed each glass's atoms and volume at 0 K. Springs kept the hot anions from pairing. So fast a quench leaves more disorder than a real glass has, and the composition may really crystallise or unmix.", "cell": "Number 5 of 6. One cell's values scatter about the glass's.", "atoms_in_the_cell": {"O": 66, "Si": 4, "Ti": 10, "Zr": 19}, "structure": {"method": "A learned potential's quench, last relaxed in r²SCAN+rVV10 by our DFT code.", "cubic_cell_side_angstrom": 10.613, "positions_angstrom": {"O": [[4.67, 4.09, 5.06], [2.25, 1.46, 10.56], [4.56, 1.55, 5.74], [9.53, 9.7, 4.52], [2.63, 8.94, 2.72], [3.09, 0.83, 7.82], [7.68, 7.2, 0.46], [2.64, 0.8, 4.18], [4.11, 0.21, 1.74], [3.06, 6.51, 1.19], [8.69, 6.49, 2.68], [0.05, 8.08, 2.47], [7.1, 4.48, 4.61], [10.45, 5.05, 7.96], [6.39, 2.01, 3.75], [1.46, 10.06, 6.18], [5.23, 7.69, 8.86], [9.57, 3.76, 6.13], [9.85, 8.66, 0.22], [7.69, 8.46, 6.25], [0.96, 10.45, 9.2], [7.99, 8.7, 8.79], [1.5, 6.51, 9.5], [4.4, 2.62, 2.16], [0.78, 5.36, 3.93], [9.33, 0.03, 7.59], [3.7, 3.68, 10.58], [5.88, 5.48, 2.48], [2.69, 8.58, 8.2], [7.04, 0.71, 8.83], [6.93, 4.7, 8.99], [0.43, 1.36, 5.03], [9.62, 5.86, 10.16], [10.21, 7.92, 7.38], [3.66, 6.01, 3.68], [5.63, 9.98, 7.14], [0.57, 5.89, 1.56], [3.76, 5.33, 8.52], [9.05, 2.98, 9.3], [2.17, 4.01, 2.27], [5.09, 8.41, 1.61], [2.05, 3.69, 6.08], [9.5, 0.69, 10.39], [0.56, 1.99, 7.57], [5.64, 2.4, 9.97], [6.39, 7.36, 4.2], [5.19, 5.73, 10.54], [5.06, 6.44, 6.09], [8.15, 8.99, 2.63], [4.91, 3.29, 7.6], [0.08, 0.22, 2.28], [1.04, 8.08, 4.64], [7.57, 2.93, 7.12], [7.86, 0.71, 1.69], [7.55, 0.67, 5.91], [9.44, 6.65, 5.33], [3.01, 8.96, 0.11], [8.77, 1.94, 4.15], [3.56, 8.61, 5.47], [7.45, 3.36, 1.21], [5.77, 10.03, 4.12], [0.9, 3.88, 10.02], [9.99, 3.64, 2.42], [4.42, 0.31, 9.79], [8.08, 6.22, 7.55], [2.03, 6.33, 6.46]], "Si": [[3.72, 9.26, 1.55], [0.42, 5.32, 9.48], [0.68, 4.53, 2.48], [8.83, 7.36, 6.67]], "Ti": [[2.75, 10.15, 9.18], [2.05, 8.34, 6.36], [9.61, 6.93, 1.07], [9.39, 10.2, 1.33], [7.51, 10.08, 7.56], [3.94, 1.81, 0.45], [5.09, 4.2, 9.38], [5.53, 5.64, 4.36], [8.54, 4.23, 8.0], [9.52, 7.91, 3.84]], "Zr": [[4.53, 1.08, 3.6], [6.88, 6.83, 9.27], [2.01, 6.95, 2.96], [5.5, 8.51, 5.68], [0.45, 1.97, 9.54], [9.46, 1.7, 6.18], [10.03, 9.22, 8.87], [3.46, 7.01, 9.79], [0.46, 5.06, 5.93], [3.61, 5.01, 6.58], [5.12, 1.2, 8.11], [7.69, 1.9, 10.52], [7.7, 0.16, 3.86], [2.18, 1.56, 6.13], [0.99, 10.15, 4.02], [4.01, 4.73, 1.72], [8.08, 3.49, 3.04], [6.68, 7.4, 2.17], [6.2, 2.86, 5.64]]}}, "density": {"method": "The volume that VASP's r²SCAN+rVV10 gave after the learned potential's quench.", "known_error": "It was 4% from the measured density (root mean square) in 45 oxide glasses and dense films.", "g_per_cm3": 4.7}, "thermal_conductivity": {"method": "Calculated by the harmonic theory of Allen and Feldman, in r²SCAN+rVV10 without spin, by our plane-wave PAW DFT code. That relaxed the cell's atoms again at its volume, to 0.003 eV/Å, and found its force constants by perturbation theory, at 500 eV and Γ. They were interpolated to 4×4×4 wavevectors, with the long-ranged forces of the Born charges. A mode's diffusivity sums its couplings to the others by the heat flux, and we gave that sum's delta function a Gaussian's standard deviation of 1.2 meV, which is four spacings of the lower half of the modes. The modes have Bose–Einstein statistics, and the structure is frozen at every temperature. Anharmonicity, the long free paths of sound waves, any electrons' heat and a film's interfaces are left out.", "known_error": "It usually reads low, and it failed its check on films. For about 55 bulk oxide glasses at room temperature, it gave a median 0.8 of the measured value, and 0.65 to 1.1 for eight in ten. About a quarter of those were measured as diffusivities, which we multiplied by our own heat capacities. For 19 oxide and nitride films the median was 0.8 too, but that range was 0.5 to 1.6, and it predicted the changes between one laboratory's films no better than assuming none. In–Zn and In–Ga–Zn oxides read 0.45 to 0.75, and no oxide of Hf or Zr could be checked. Other temperatures are nearly unchecked, and the cold values can be much lower still, as Si₃N₄'s was at 100 K.", "at_300_k_w_per_m_k": 0.999, "along_x_y_and_z_at_300_k_w_per_m_k": [0.998, 0.942, 1.06], "by_temperature_w_per_m_k": {"100 K": 0.453, "150 K": 0.659, "200 K": 0.811, "250 K": 0.92, "300 K": 0.999, "400 K": 1.1, "500 K": 1.15, "600 K": 1.19}}, "dielectric_response": {"method": "Perturbation theory in r²SCAN+rVV10 by our DFT code, on a shifted 2×2×2 mesh, with the ions' part from the harmonic modes at Γ. One soft mode can dominate that part in a cell.", "known_error": "These weren't themselves checked against measurements. In 356 oxide cells both constants were a median 2% above those of a method in VASP, whose static constant erred by about 25% against measured oxides. That one was 1.6 to 1.8 times too high for five of nine films with much La or Zr, and only 0.4 to 0.6 of the four highest measured constants, those of Nb₂O₅, SrTa₂O₆, LaLuO₃ and a bismuth borate.", "electronic_dielectric_constant": 4.65, "static_dielectric_constant": 21.1, "mean_born_charges_e": {"O": -2.48, "Si": 3.84, "Ti": 4.81, "Zr": 5.28}}, "run_times": ["r²SCAN+rVV10 relaxation, perturbation theory with a field and Allen–Feldman sums in our DFT code (99 atoms): 477 s on 16 vCPUs (AMD EPYC)."]}